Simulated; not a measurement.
{"formula": "BiFeO3", "space_group": "Pm", "property": "band gap and magnetic moments under pressure", "method": {"name": "r²SCAN+U (U = 2.5 eV on Fe), from cells of slightly less and more volume with the shape and atoms relaxed, at 0 K", "program": "dft", "known_error": "In our tests of r²SCAN on nine mostly stiff crystals without moments, the gap's dE/d ln V was on average 1.0 eV from the measured one and its dE/dP 7 meV per GPa, though a soft crystal's error per GPa can be many times that, and those tests say nothing of a magnet's slopes."}, "notes": ["The slopes leave out spin–orbit coupling, which can change them.", "The remaining notes are on the crystal's structure and ground state.", "In our tests on oxides, the gap in r²SCAN with a U missed measured ones by 0.5 eV on average, and was about as often too wide as too narrow.", "With spin–orbit coupling a gap in r²SCAN+U is usually too narrow, so it needn't be nearer the real one than the gap without.", "r²SCAN+U can choose the wrong magnetic order, or give one to a crystal that really has none."], "caution": "Some of these results are doubtful; see the notes after them.", "structure": {"cell": {"a": 3.835, "b": 3.688, "c": 4.805, "beta": 93.86}, "sites": [["Bi", "1a", 0, 0, 0], ["Fe", "1b", 0.4257, 0.5, 0.5738], ["O", "1a", 0.4217, 0, 0.7187], ["O", "1b", 0.3695, 0.5, 0.1885], ["O", "1b", 0.9283, 0.5, 0.7025]], "relaxed_in": "r²SCAN+U (U = 2.5 eV on Fe)", "starting_structure": "a calculated one from the Alexandria database"}, "values": {"gap_slope_with_pressure_meV_per_GPa": -9.7, "gap_slope_with_log_volume_eV": 0.72, "least_direct_gap_slope_with_log_volume_eV": 2.45, "log_moment_slope_with_log_volume": 0.08, "hydrostatic_bulk_modulus_GPa": 74.7}, "measured": ["Measured on BiFeO3 (R3c): bulk modulus 100 GPa (powder, synchrotron XRD in a diamond anvil cell at room temperature).", "Measured on BiFeO3 (rhombohedral, R3c): pressure slope of the gap -58 meV/GPa (single crystal, below 3.4 GPa, optical absorption under pressure).", "Measured on BiFeO3 (phase not stated): pressure slope of the gap -58 meV/GPa (bulk, low pressure, below about 3.4 GPa)."], "ground_state": {"method": "r²SCAN+U", "program": "dft", "energy_above_hull_meV_per_atom": 9, "band_gap_eV": 2.44, "band_gap_with_spin_orbit_eV": 2.16, "magnetic_order": "antiferromagnetic"}, "notes_on_the_results": {"notes": ["With 2% less and more volume (steps of 0.02 in ln V), and the shape and atoms relaxed, in the same magnetic order, the pressure changes by +1.57 and −1.42 GPa, which is a bulk modulus of 74.7 GPa. Each 1% of volume changes a by 0.37%, b by 0.06% and c by 0.61%, and the angles too.", "The r²SCAN+U gap changes by −16 meV when squeezed and by +13 meV when stretched, so dE/d ln V is 0.72 eV and dE/dP is −9.7 meV per GPa.", "The least direct gap changes by −53 meV when squeezed and by +45 meV when stretched, so its dE/d ln V is 2.45 eV and its dE/dP is −32.8 meV per GPa.", "The integral of the spin density's size, which is 0.92 μB per atom, changes by −0.16% when squeezed and by +0.17% when stretched, so d ln m/d ln V is 0.08.", "In this method a strain lowers the structure's energy, so it is mechanically unstable, and these results are for it with its symmetry kept.", "A slope of under 1 eV in the volume is within the method's error, so even its sign is unsure.", "The remaining notes are on the crystal's structure and ground state.", "Another structure of this formula, a measured one (COD 2102909) in space group R3c, lies 5 meV per atom below the crystal."]}, "run_times": {"this_property": ["r²SCAN+U relaxation in a fixed cell, 7 runs (10 atoms, 288 k-points, spin-polarised): from 12 s (1 step) to 30 s (5 steps) on 16 vCPUs (AMD EPYC), summing to 2.5 min.", "r²SCAN+U single point with band energies, 3 runs (10 atoms, 288 k-points, spin-polarised): from 7 s (bands at 61 k-points) to 14 s (bands at 44 k-points) on 16 vCPUs (AMD EPYC), summing to 33 s.", "Together these used 48 vCPU-minutes."]}}